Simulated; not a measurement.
{"property": "adsorption energy", "adsorbate": "SiH3(NEt2)", "adsorbate_name": "(diethylamino)silane", "adsorbate_formula": "C4H13NSi", "surface": "bare Rh(111)", "series": ["Adsorption of the monoaminosilanes on bare Rh(111), changing the amino group", "Adsorption of SiH3(NEt2) on the close-packed faces of bare metals, changing the metal"], "definition": "The energy of the slab with one adsorbate, less those of the relaxed clean slab and the free adsorbate, so that a negative one means binding. It has no zero-point, thermal or spin–orbit term.", "method": "Plane-wave PAW DFT, with a dipole correction and Gaussian smearing of 0.2 eV, extrapolated to none. r²SCAN+rVV10 relaxed the slabs at a cutoff of 570 eV with a shifted 2×2 mesh, and their energies are single points with a Γ-centred 3×3 mesh. rev-vdW-DF2 and vdW-DF2 each relaxed the lowest structure and its references again, with no search of its own (so a looser form may be lower in it) and with the slab scaled to its own lattice, at 510 eV (570 for vdW-DF2). The free adsorbate is in a box, at Γ with 0.01 eV of smearing, relaxed from a conformer that the learned potential OrbMol chose. The DFT code's cutoffs are the middle of a smooth edge, and its single points have its search for lower electronic states. The slab's runs have no spin, though r²SCAN+rVV10 would lower the clean one's free energy at this smearing by 0.10 eV by making it magnetic, which is probably an artefact.", "slab": "The slab was cut from the bulk crystal, with 4 atomic layers. The lowest 2 are held at the bulk's places. Its cell has 64 Rh, and one adsorbate on one side, which is 1.01 per nm².", "search": "The learned potential PET-MAD with D3 and another learned potential proposed poses from 240 starts and 48 further moves. DFT took a few steps in 15 trials, and went on to relax 8. The search was for the whole molecule, and didn't look for its reactions, whose products may lie much lower. Starts were put in contact, so a barrier may lie between the gas and a structure here.", "known_errors": "Against 21 measured energies of atoms, CH₃, CO and NO on late transition metals, most at a higher coverage than ours, r²SCAN+rVV10 failed our check. It missed them by 0.55 eV on average (23% of their mean), always binding too strongly, and changes between like cases by 0.14 eV (38%). The other methods' errors in the energies were 20% in rev-vdW-DF2, 8% in vdW-DF2 and 8% in RPBE. For CO and NO alone r²SCAN+rVV10's error was 51%, and it put CO on another site on 4 of 5 metals where it is measured on top. None of those adsorbates had Si. Against the RPA on its own structures, on Cu, Ru, Mo and TiN, r²SCAN+rVV10 bound molecules more strongly by 0.42 eV on average (44%, in 38 cases), and atoms and radicals by 0.45 eV (12%, in 17). rev-vdW-DF2 did so by 21% and 13%. In 70 random cases, two searches that were at least as thorough as this one differed by over 0.05 eV in five (by up to 1.2 eV, or about 50%), and in a sixth only one of them found a minimum with the molecule whole. So a lower structure is missed in a few per cent or more. In 25 cases, 1.3 to 2 times the area moved the energy by 0.02 eV on average (1%), and 0.19 at most. On ten metallic faces two more held layers moved CO's and O's energies by 0.06 eV on average (2%), and by 0.13 at most.", "outcome": "No start stayed whole when DFT relaxed it, even one that began with no bond to the surface, so there is no value for the whole adsorbate. The rest is for the lowest product of those starts or of the same at other sites, which needn't be the lowest that there is.", "energy_of_that_product_eV": {"r²SCAN+rVV10": -4.7, "rev-vdW-DF2": -4.18, "vdW-DF2": -2.48}, "agreement": "The 3 functionals agree on the sign. They span 2.22 eV, or 47% of r²SCAN+rVV10's value.", "in_r²SCAN+rVV10": {"geometry": {"about": "A bond here is a distance within 0.4 Å of the sum of two covalent radii, or 0.3 Å with H.", "binding": "It is split into C4H10NSi (bonded to the surface's Rh) and 3 × H (bonded to the surface's Rh). Within the adsorbate 3 Si–H bonds opened.", "bonds_to_the_surface": {"adsorbate Si (which had bonds to 3 H and 1 N) to surface Rh": {"ang": [2.27, 2.28, 2.29], "bond_index_ICOBI": [0.63, 0.6, 0.56]}, "adsorbate H (which had bonds to 1 Si) to surface Rh": {"ang": [1.78, 1.79, 1.8, 1.86, 1.86, 1.87, 1.87, 1.88, 1.88], "bond_index_ICOBI": [0.27, 0.26, 0.26, 0.22, 0.22, 0.22, 0.21, 0.21, 0.21]}}, "height_of_its_lowest_Si_over_the_outermost_Rh_ang": 1.7, "its_most_changed_bonds_free_and_adsorbed_ang": {"Si–N": [[1.716, 1.69]], "C–N": [[1.46, 1.47], [1.459, 1.461]]}, "largest_move_in_the_slab_but_for_H_ang": {"Rh": 0.11}, "shortest_distance_to_its_periodic_images_ang": 4.66}, "rVV10's_term_within_the_whole_eV": -0.64, "bader_charges_e": {"net_on_the_adsorbate's_atoms": 0.63, "at_its_closest_bonds_before_and_after": {"adsorbate Si (which had bonds to 3 H and 1 N)": [2.9, 1.92], "adsorbate H (which had bonds to 1 Si)": [-0.72, -0.18], "surface Rh": [-0.06, -0.36]}}, "dipole_of_the_free_adsorbate_debye": 1.23, "work_function_clean_and_covered_eV": [5.23, 4.2], "d_band_centre_of_the_clean_site_from_the_fermi_level_eV": {"Rh": -1.91}, "other_relaxed_structures": [{"binding": "It is split into C4H10NSi (bonded to the surface's Rh) and 3 × H (bonded to the surface's Rh). Within the adsorbate 3 Si–H bonds opened.", "energy_from_the_same_zero_eV": -4.46}], "structure": {"about": "In Å, from the slab's nearest atom, with z along the outward normal.", "cell_ang": [[10.714, 0.0, 0.0], [-5.357, 9.279, 0.0], [0.0, 0.0, 27.0]], "adsorbate": ["Si -1.39 0.81 1.62", "H 1.31 -0.75 0.94", "H -1.38 3.91 0.92", "H -4.08 -0.76 0.92", "C -3.39 2.48 3.94", "C -1.89 2.23 3.87", "N -1.54 0.93 3.30", "C -1.59 -0.19 4.23", "C -1.27 -1.53 3.60", "H -3.60 3.44 4.40", "H -3.90 1.70 4.51", "H -3.81 2.49 2.93", "H -1.41 3.01 3.27", "H -1.44 2.29 4.87", "H -2.59 -0.24 4.69", "H -0.89 0.01 5.05", "H -0.28 -1.53 3.15", "H -1.29 -2.32 4.36", "H -2.00 -1.80 2.83"], "nearest_atoms_of_the_slab": ["Rh 0.00 0.00 0.00", "Rh -1.38 2.39 -0.01", "Rh -2.75 0.00 -0.03", "Rh -5.43 0.04 -0.08", "Rh -2.75 4.69 -0.08", "Rh -4.05 -2.33 -0.09", "Rh -0.01 4.68 -0.09", "Rh 2.68 0.03 -0.09", "Rh 1.31 -2.33 -0.09", "Rh -4.09 2.37 -0.10", "Rh -1.37 -2.33 -0.11", "Rh -6.73 -2.30 -0.11", "Rh 1.34 2.36 -0.11", "Rh -5.38 -1.52 -2.26", "Rh -1.37 5.43 -2.26", "Rh -2.71 3.11 -2.26", "Rh -4.04 0.80 -2.26", "Rh -0.03 3.10 -2.26", "Rh 1.30 0.80 -2.26", "Rh -0.04 -1.52 -2.26", "Rh -2.70 -1.52 -2.26", "Rh 2.65 -1.52 -2.26", "Rh -1.37 0.80 -2.23"]}}, "as_the_other_functionals_relaxed_it": {"rev-vdW-DF2": {"lattice_longer_by_percent": 0.6, "bond_from_its_Si_to_Rh_ang": 2.29}, "vdW-DF2": {"lattice_longer_by_percent": 4.3, "bond_from_its_Si_to_Rh_ang": 2.32}}, "orbital_levels_from_the_vacuum_eV": {"about": "An empty level within 1.2 eV of the vacuum is left out.", "r²SCAN+rVV10": {"free_adsorbate": {"highest_filled": -5.28}}}, "runs_below": "They are those on the slab with its adsorbate, and any that ran out of memory. The references' had like inputs, and are left out with their warnings. The first steps were stopped after six on purpose, which the DFT code can call a failure.", "run_times": ["relaxations with a learned potential, and not DFT (83 atoms): 38 s on one shared H100.", "search for poses with the learned potential PET-MAD-S 1.6.0 and D3 (83 atoms): 1,632 s on 16 vCPUs (AMD EPYC).", "r²SCAN+rVV10 first steps from several poses in the DFT code, 5 runs (83 atoms): 182 to 2,840 s each on 8 vCPUs (AMD EPYC, Intel Xeon).", "r²SCAN+rVV10 relaxation, 8 runs (83 atoms): 260 to 5,633 s each on 8 vCPUs (AMD EPYC, Intel Xeon).", "r²SCAN+rVV10 single point, 2 runs (83 atoms): 386 to 965 s each on 8 vCPUs (AMD EPYC, Intel Xeon).", "rev-vdW-DF2 relaxation (83 atoms): 579 s on 8 vCPUs (AMD EPYC).", "rev-vdW-DF2 single point (83 atoms): 292 s on 8 vCPUs (Intel Xeon).", "vdW-DF2 relaxation (83 atoms): 1,138 s on 8 vCPUs (Intel Xeon).", "vdW-DF2 single point (83 atoms): 135 s on 8 vCPUs (AMD EPYC)."]}